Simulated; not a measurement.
{"formula": "C6H6CaCl2N2O", "space_group": "Pc", "property": "refractive index and optical absorption", "method": {"name": "r²SCAN+rVV10 by independent particles, moved to HSE06's gap, without excitons, local fields, phonons or spin–orbit coupling", "program": "dft", "known_error": "In our tests on 54 crystals with direct gaps over 1.2 eV, it missed the refractive index measured below the gap by 3% on average, while Abbe numbers were about a quarter too high, and absorption near the edge was often only half the measured."}, "notes": ["Local fields would lower the index and the absorption most for light polarised perpendicular to its layers. In our tests on four layered semiconductors, that index less the one within the layers was 0.2 to 0.6 too high, so a large birefringence may be half the real one, and a small one many times too small or of the wrong sign.", "Coordinates of k are in the reciprocal axes of the conventional cell.", "The remaining notes are on the crystal's structure and ground state.", "The gap in r²SCAN+rVV10 is typically 20 to 30% too narrow, by our tests."], "values": {"refractive_index_at_long_wavelengths": 1.69, "electronic_permittivity": 2.84, "refractive_index_at_589_nm": 1.72, "refractive_index_at_589_nm_by_polarisation": {"at 24° from a": 1.54, "along b": 1.79, "at 16° from c": 1.81}, "birefringence_at_long_wavelengths": 0.238, "birefringence_at_589_nm": 0.265, "abbe_number": 30, "onset_of_direct_absorption_at_1_per_μm_eV": 5.1, "onset_above_band_gap_eV": 0.31, "onset_of_direct_absorption_at_10_per_μm_eV": 5.23, "direct_absorption_at_589_nm_per_μm": 0, "efficiency_of_an_ideal_solar_cell_0.5_μm_thick_by_direct_absorption_percent": 0.0}, "structure": {"cell": {"a": 3.883, "b": 8.152, "c": 14.905, "beta": 98.07}, "sites": [["Ca", "2a", 0.004, 0.073, -0.0036], ["C", "2a", -0.0424, 0.4516, 0.3148], ["C", "2a", 0.0192, 0.2203, 0.7849], ["C", "2a", 0.0512, 0.4973, 0.7328], ["C", "2a", 0.0762, 0.3296, 0.7166], ["C", "2a", 0.152, 0.2593, 0.6295], ["C", "2a", 0.9078, 0.4307, 0.8789], ["O", "2a", 0.0848, 0.1125, 0.6121], ["N", "2a", 0.2874, 0.3566, 0.5717], ["N", "2a", 0.9439, 0.2692, 0.8654], ["H", "2a", 0.0411, 0.0894, 0.7742], ["H", "2a", 0.0942, 0.4123, 0.1823], ["H", "2a", 0.3587, 0.4747, 0.5855], ["H", "2a", 0.3495, 0.304, 0.5141], ["H", "2a", 0.8371, 0.4655, 0.9442], ["H", "2a", 0.9245, 0.3229, 0.3291], ["Cl", "2a", 0.4656, 0.1037, 0.4114], ["Cl", "2a", 0.5446, 0.2603, 0.0727]], "relaxed_in": "r²SCAN+rVV10", "starting_structure": "a measured one from the Crystallography Open Database"}, "ground_state": {"method": "r²SCAN+rVV10", "program": "dft", "energy_above_hull_meV_per_atom": 167, "magnetic_order": "none"}, "notes_on_the_results": {"notes": ["Every transition is moved up by 1.04 eV, which makes the least direct gap 5.05 eV, as in HSE06. The band gap in HSE06 is 4.79 eV, and without phonons nothing is absorbed between the two.", "The transition across r²SCAN+rVV10's least direct gap, at the zone-boundary point k = (0.5, 0.5, 0), is weak: its Kane energy 2|p|²/m is 0.06 eV, as a mean over polarisations. The first transition at that point whose mean Kane energy is 1 eV or more lies 1.04 eV higher.", "Some polarisation reaches 1 per μm at 5.09 eV, and at 5.23 eV all of them do, a spread of 0.14 eV. The first polarisation lies nearly perpendicular to the ab plane and the last nearly perpendicular to the bc plane, 81° apart.", "Up to 12 eV, the mean ε₂, smoothed, has 6 peaks, of which the lowest in energy and the most prominent are 2.8 at 5.4 eV, 3.1 at 6.0 eV, 2.9 at 6.4 eV and 2.4 at 10.2 eV.", "The onsets share the error of HSE06's gap. In our tests on crystals other than halides to which it gave 4 to 6 eV, HSE06 missed 14 measured band gaps by 0.4 eV on average, nearly always too narrow, and 28 edges of absorption by as much, either way."]}, "run_times": {"this_property": ["HSE06 single point with band energies (36 atoms, 20 k-points, bands at 6 k-points): 42 s on 16 vCPUs (AMD EPYC).", "r²SCAN+rVV10 single point with independent-particle optics, 2 runs (36 atoms, 42 k-points): 36 s (1 k-point for the optics, 70 empty bands) and 3.7 min (113 empty bands) on 16 vCPUs (AMD EPYC).", "Together these used 80 vCPU-minutes."]}}